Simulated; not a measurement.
{"formula": "K8Br4Cl3", "space_group": "C2/m", "property": "Bader charges", "method": {"name": "r²SCAN+rVV10, with Bader's analysis of the density", "program": "our DFT code", "known_error": "In our tests on over 100 crystals, our DFT code's and VASP's mean charges of an element differed by 0.01 e in the median, and by about 0.3 e at most, in perchlorates, where our DFT code's match a calculation with all the electrons."}, "notes": ["A Bader charge is not an oxidation state: in a salt it's usually smaller, and in an alloy it also counts how the atoms share the space.", "Our own script averages the atoms' charges, and gives any maximum of the density on a bond between two like atoms of a non-metal or metalloid to those atoms.", "The remaining notes are on the crystal's structure and ground state.", "r²SCAN+rVV10 can choose the wrong magnetic order, or give one to a crystal that really has none."], "caution": "The crystal's structure or ground state is in some doubt; see the notes after the results.", "values": {"mean_charges_e": {"K": 0.82, "Br": -0.84, "Cl": -0.88}, "mean_basin_volumes_Å3": {"K": 23.5, "Br": 47.2, "Cl": 42.1}, "electrons_outside_the_atoms_per_formula_unit": 0.52}, "structure": {"cell": {"a": 12.85, "b": 12.847, "c": 9.084, "beta": 135.01}, "sites": [["K", "4g", 0, 0.2526, 0], ["K", "4h", 0, 0.2459, 0.5], ["K", "4i", 0.2486, 0, 0.5052], ["K", "4i", 0.2482, 0, 0.9913], ["Br", "2a", 0, 0, 0], ["Br", "2d", 0, 0.5, 0.5], ["Br", "4e", 0.25, 0.25, 0], ["Cl", "2c", 0, 0, 0.5], ["Cl", "4f", 0.25, 0.25, 0.5]], "relaxed_in": "r²SCAN+rVV10", "starting_structure": "a calculated one from the Alexandria database"}, "ground_state": {"method": "r²SCAN+rVV10", "program": "our DFT code", "energy_above_hull_meV_per_atom": 34, "magnetic_order": "ferromagnetic", "kind_of_order_is_decided_in_this_method": false}, "notes_on_the_results": {"notes": ["The density has maxima away from the nuclei, whose 0.52 electrons per formula unit belong to no atom.", "The basins leave out 5% of the cell, where the density is under 0.001 electrons per bohr³ or belongs to no atom.", "The remaining notes are on the crystal's structure and ground state.", "The magnetic order is undecided, since a rougher run with opposed spins, which are slight within the atomic spheres, ended near or below parallel spins and wasn't followed up.", "In r²SCAN+rVV10, a gap as narrow as this crystal's is often half the real one, or less."]}, "run_times": {"this_property": ["Our DFT code, r²SCAN+rVV10 single point with Bader charges (15 atoms, 4×4×4 k-mesh, spin-polarised): 68 s on 16 vCPUs (Intel Xeon)."]}}